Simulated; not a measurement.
{"formula": "GeH3SCl3", "space_group": "Cm", "property": "spin–orbit splittings at the band edges", "method": {"name": "r²SCAN with spin–orbit coupling", "program": "dft", "known_error": "In our tests on 11 semiconductors with no atom heavier than tellurium, r²SCAN's split-off energies were typically 5% under the measured ones (in Carrier and Wei, arXiv:cond-mat/0403409), while its gaps are usually too narrow, and its spin splittings have had only one test against measurement (Sakano et al., arXiv:1205.3005)."}, "notes": ["The bands, and so the gap, were made self-consistent with spin–orbit coupling, with no atom moved.", "Coordinates of k are in the reciprocal axes of the conventional cell.", "The remaining notes are on the crystal's structure and ground state.", "In a crystal of molecules, the gap in r²SCAN+rVV10 was typically 35 to 45% narrower than by G₀W₀ in our tests."], "caution": "The crystal's structure or ground state is in some doubt; see the notes after the results.", "structure": {"cell": {"a": 7.516, "b": 7.796, "c": 5.362, "beta": 91.31}, "sites": [["Ge", "2a", 0, 0, 0], ["H", "2a", 0.3828, 0, 0.3629], ["H", "4b", 0.1103, 0.3721, 0.33], ["S", "2a", 0.5442, 0, 0.4834], ["Cl", "2a", 0.9949, 0, 0.5639], ["Cl", "4b", 0.2206, 0.2203, 0.0418]], "relaxed_in": "r²SCAN+rVV10", "starting_structure": "a calculated one from the Alexandria database"}, "values": {"r²SCAN_gap_without_the_coupling_eV": 2.32, "r²SCAN_gap_with_the_coupling_eV": 2.23, "valence_top_at": "near k = (0, 0.99, 0.49)", "conduction_bottom_at": "near k = (0, 0.94, 0.5)", "valence_spin_splitting_meV": 5, "valence_spin_splitting_coefficient_α_eV_Å": 0.2, "conduction_spin_splitting_meV": 74, "conduction_spin_splitting_coefficient_α_eV_Å": 0.87}, "ground_state": {"method": "r²SCAN+rVV10", "program": "dft", "energy_above_hull_meV_per_atom": 26, "magnetic_order": "none"}, "notes_on_the_results": {"notes": ["Without the coupling, neither edge is a threefold level that lies clear of the other bands, so no split-off energy is given.", "Spins at the valence edge: the band's two branches lie 4.6 meV apart. The edge lies 0.012 Å⁻¹ from the zone-boundary point k = (0, 1, 0.5), where time reversal makes them meet, and under 1 meV higher than the band there. Near that point they part by 2αk, with a linear coefficient α of 0.20 eV Å across [3 0 −2] and next to nothing along it. The spins circle round the point at right angles to k, in Rashba's pattern. Their component along any one axis makes up at most 55% of their squared length, with each direction of k weighted by its splitting squared. Rashba's pattern makes up 100% of the spins' squared length, with the same weights.", "Spins at the conduction edge: the band's two branches lie 74 meV apart. The edge lies 0.050 Å⁻¹ from the zone-boundary point k = (0, 1, 0.5), where time reversal makes them meet, and 24 meV lower than the band there. Near that point they part by 2αk, with a linear coefficient α of 0.87 eV Å along [0 1 0], 0.62 roughly along [1 0 −3], and next to nothing at right angles to both. The spins keep mostly to one axis, roughly along [1 0 3]. Their component along it makes up 100% of their squared length, with each direction of k weighted by its splitting squared. But the spin–orbit field that splits the branches keeps less to one axis than the spins do, since they follow it more fully along some axes than along others. The field's share, which is the largest α² over the sum of α² along α's three principal axes, is 66%, and counts as the overall share. Rashba's pattern makes up 50% of the spins' squared length, with the same weights.", "The remaining notes are on the crystal's structure and ground state.", "The crystal's relaxation moved far from the starting structure.", "The crystal's relaxation began in space group P1 with 8 atoms in the primitive cell, and ended within 0.03 Å of the higher symmetry of space group Cm."]}, "run_times": {"this_property": ["r²SCAN single point, 2 runs (8 atoms): 9 s (54 k-points) and 45 s (250 k-points) on 4 vCPUs (Intel Xeon).", "r²SCAN single point with band energies (8 atoms, 54 k-points, bands at 214 k-points): 10 s on 16 vCPUs (Intel Xeon).", "r²SCAN single point with band energies, 4 runs (8 atoms, 54 k-points): from 10 s (bands at 15 k-points) to 17 s (bands at 8 k-points) on 4 vCPUs (Intel Xeon), summing to 53 s.", "r²SCAN+SOC single point with band energies (8 atoms, 54 k-points, with a search for the band edges over many further k-points): 22 s on 16 vCPUs (Intel Xeon).", "Together these used 16 vCPU-minutes."]}}